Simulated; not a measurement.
{"formula": "Ru2O5", "space_group": "C2/m", "property": "Mössbauer parameters", "of": {"nucleus": "99Ru"}, "method": {"name": "r²SCAN", "program": "dft", "known_error": "In our tests its isomer shifts missed 11 measured ones by 0.06 mm/s on average, of a range of 1.9."}, "notes": ["The parameters are for atoms at rest. Velocities are for the γ ray of 89.4 keV. The coupling is eQVzz, for the excited level's tabulated quadrupole moment Q of +231 mb (Stone, IAEA, INDC(NDS)-0833, 2021).", "The hyperfine field rests on the calculated magnetic order, leaves out its orbital and dipolar parts, which can be as large, and isn't given as a value. In our tests on two oxides, with parallel spins, it was 0.9 and 2.9 times the measured one.", "The isomer shift is against Ru metal, from the density at the nucleus by a straight line that is fitted to the measured shifts of 11 sites. Four of those are complex ions, which we calculated in salts of our own choice. We haven't compared this nucleus's calculated couplings with measured ones.", "The gradients are those of the magnetic state, whose order, uneven filling of the orbitals or slight distortion can give a site a gradient or an asymmetry that the structure's symmetry forbids.", "The gradient at Ru depends on how its open d shell is filled, which spin–orbit coupling, left out here, can change. In our tests on four salts of Fe with nearly degenerate d orbitals, the splittings were mostly 1.6 to 3 times too large.", "Where the asymmetry is near 1, the signs and Vzz's axis say little.", "The remaining notes are on the crystal's structure and ground state.", "r²SCAN can choose the wrong magnetic order, or give one to a crystal that really has none."], "caution": "The crystal's structure or ground state is in some doubt; see the notes after the results.", "structure": {"cell": {"a": 9.386, "b": 3.858, "c": 6.118, "beta": 128.14}, "sites": [["Ru", "4i", 0.087, 0, 0.8009], ["O", "2a", 0, 0, 0], ["O", "4i", 0.141, 0, 0.5435], ["O", "4i", 0.3558, 0, 0.1358]], "relaxed_in": "r²SCAN", "starting_structure": "a calculated one from the Open Quantum Materials Database"}, "values": {"sites": {"Ru": {"isomer_shift_mm_per_s": -0.01, "quadrupole_coupling_mm_per_s": 0.62, "Vzz_1e21_V_per_m2": 7.96, "asymmetry": 0.9, "Vzz_axis": "along b", "contact_hyperfine_field_T": null}}}, "ground_state": {"method": "r²SCAN", "program": "dft", "energy_above_hull_meV_per_atom": 91, "magnetic_order": "antiferromagnetic"}, "notes_on_the_results": {"notes": ["At Ru the calculation gives a contact hyperfine field of size 36.8 T.", "By Löwdin's projections, Ru's d orbitals hold 6.03 electrons, and dxy + dx²−y² − (dxz + dyz)/2 − dz² is +0.01, with z along the axis of Vzz. These counts move charge from anions to cations, so they compare only between sites with like neighbours, and to about 0.03 electron. A positive imbalance makes Vzz more positive, but uneven p orbitals, which aren't counted, often outweigh it.", "The remaining notes are on the crystal's structure and ground state.", "The crystal's relaxation began in space group P-1 with 7 atoms in the primitive cell, and ended within 0.03 Å of the higher symmetry of space group C2/m.", "The crystal lies 91 meV per atom above another structure of this formula, one from Alexandria in space group C2/c.", "Without a U, the gap in r²SCAN of a compound with moments on an open d shell can be several times too narrow.", "The ground state leaves out spin–orbit coupling, which is strong on Ru, and can change or remove the moments, and with them the order and any gap."]}, "run_times": {"this_property": ["r²SCAN single point with electric field gradients (7 atoms, 480 k-points, spin-polarised): 1.8 min on 4 vCPUs (AMD EPYC).", "r²SCAN single point (7 atoms, 480 k-points, spin-polarised): 82 s on 4 vCPUs (AMD EPYC).", "Together these used 13 vCPU-minutes."]}}